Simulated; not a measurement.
{"series": "Capture at the levels of Se_Zn in zinc-blende ZnSe", "what_changes": "the charge", "about": "These values are gathered from the members' own records, and the series may have further members that aren't given here. A pair of members is compared in the methods that have both. The methods disagree on it if two put it in opposite orders, each by more than any stated margin, and it's otherwise too close to tell if one is within that margin. Signs are counted likewise. A percentage is null where the mean size is within the margin. Agreement between methods doesn't show that they're right.", "quantities": [{"quantity": "the level above the valence band, in eV", "methods_and_checks": ["DFT, in supercells of 120 to 224 sites, with the screened hybrid HSE06, r²SCAN with 1/ε∞ of exact exchange (DD-r²SCAN), the middle-range hybrid HISS and plain r²SCAN. Each has its own band edges and its own curves, along the line between the two charges' minima. A small v is a vacancy. HSE06's levels passed their lab check, missing 55 measured ones, mostly in Si, Ge and GaN, by 0.13 eV on average (10% of the gap), while HISS's and r²SCAN's failed it. HSE06's differences within a host missed by 0.14 eV, nearly their own mean size, its only three in oxides were about 0.4 eV too shallow, and no gate oxide or silicon nitride was checked."], "members": [{"member": "(+2/+1)", "note": "Its own record has further notes. It's outside the gap in r²SCAN.", "HSE06": 0.22, "DD-r²SCAN": 0.28, "HISS": 0.29, "r²SCAN": -0.09}, {"member": "(+1/0)", "HSE06": 0.55, "DD-r²SCAN": 0.69, "HISS": 0.66, "r²SCAN": 0.3}, {"member": "(0/-1)", "note": "Its own record has further notes.", "HSE06": 1.89, "DD-r²SCAN": 1.97, "HISS": 2.05, "r²SCAN": 1.5}], "agreement": {"margin": 0.03, "all methods": {"on_each_pair's_order": {"agree": 3, "disagree": 0}}, "DD-r²SCAN against HSE06": {"on_each_member's_sign": {"agree": 3, "disagree": 0}, "on_each_pair's_order": {"agree": 3, "disagree": 0}, "mean_difference": 0.0933, "mean_absolute_difference_as_percent_of_the_mean_size": 10.5, "mean_absolute_difference_in_changes_between_members_as_percent_of_their_mean_size": 4.8}, "HISS against HSE06": {"on_each_member's_sign": {"agree": 3, "disagree": 0}, "on_each_pair's_order": {"agree": 3, "disagree": 0}, "mean_difference": 0.113, "mean_absolute_difference_as_percent_of_the_mean_size": 12.8, "mean_absolute_difference_in_changes_between_members_as_percent_of_their_mean_size": 5.4}, "r²SCAN against HSE06": {"on_each_pair's_order": {"agree": 3, "disagree": 0}, "mean_difference": -0.317, "mean_absolute_difference_as_percent_of_the_mean_size": 35.7, "mean_absolute_difference_in_changes_between_members_as_percent_of_their_mean_size": 8.4}}}, {"quantity": "the mean of the two charges' relaxation energies, in eV", "methods_and_checks": ["DFT, in supercells of 120 to 224 sites, with the screened hybrid HSE06, r²SCAN with 1/ε∞ of exact exchange (DD-r²SCAN), the middle-range hybrid HISS and plain r²SCAN. Each has its own band edges and its own curves, along the line between the two charges' minima. A small v is a vacancy. These missed their lab check: 20 in HSE06, mostly in GaN, were too large by 0.17 eV on average (53% of their mean), as an offset and not a factor, though changes within a host were good to 28%."], "members": [{"member": "(+2/+1)", "note": "Its own record has further notes.", "HSE06": 0.83, "DD-r²SCAN": 0.84, "HISS": 0.9, "r²SCAN": 0.68}, {"member": "(+1/0)", "HSE06": 0.46, "DD-r²SCAN": 0.47, "HISS": 0.5}, {"member": "(0/-1)", "note": "Its own record has further notes. HSE06's and r²SCAN's rest on an extended curve.", "HSE06": 1.03, "DD-r²SCAN": 1.06, "HISS": 1.12, "r²SCAN": 0.94}]}, {"quantity": "the classical barrier to capturing an electron, in eV, where the level is in the gap and the curves give one under 2.5", "methods_and_checks": ["DFT, in supercells of 120 to 224 sites, with the screened hybrid HSE06, r²SCAN with 1/ε∞ of exact exchange (DD-r²SCAN), the middle-range hybrid HISS and plain r²SCAN. Each has its own band edges and its own curves, along the line between the two charges' minima. A small v is a vacancy. These missed their lab check: half of 16 in HSE06 were 0.12 to 2.3 eV where the measured activation energy is under 0.09, so a high one doesn't show that the real capture is slow."], "members": [{"member": "(+2/+1)", "note": "Its own record has further notes. HSE06's, DD-r²SCAN's and HISS's rest on an extended curve."}, {"member": "(+1/0)", "note": "HSE06's, DD-r²SCAN's, HISS's and r²SCAN's rest on an extended curve."}, {"member": "(0/-1)", "note": "Its own record has further notes.", "HSE06": 0.07, "DD-r²SCAN": 0.01, "HISS": 0.02}]}, {"quantity": "the classical barrier to capturing a hole, in eV, where the level is in the gap and the curves give one under 2.5", "methods_and_checks": ["DFT, in supercells of 120 to 224 sites, with the screened hybrid HSE06, r²SCAN with 1/ε∞ of exact exchange (DD-r²SCAN), the middle-range hybrid HISS and plain r²SCAN. Each has its own band edges and its own curves, along the line between the two charges' minima. A small v is a vacancy. These missed their lab check: half of 16 in HSE06 were 0.12 to 2.3 eV where the measured activation energy is under 0.09, so a high one doesn't show that the real capture is slow."], "members": [{"member": "(+2/+1)", "note": "Its own record has further notes.", "DD-r²SCAN": 0.09}, {"member": "(+1/0)", "note": "HISS's rests on an extended curve.", "HSE06": 0.08, "HISS": 0.08, "r²SCAN": 0.0}, {"member": "(0/-1)", "note": "Its own record has further notes. HSE06's is 0.2 to 0.4, by where the extension begins. r²SCAN's rests on an extended curve. In HSE06 the range of the hole's barrier includes an extension from a point at which two orbitals seem to mix, which tends to be too high."}]}]}